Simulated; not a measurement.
{"series": "Core levels of the products of the adsorption of Cl2 on the Cl-ended (100) faces of Si and Ge", "what_changes": "the share of Ge", "about": "These values are gathered from the members' own records, and the series may have further members that aren't given here. A pair of members is compared in the methods that have both. The methods disagree on it if two put it in opposite orders, each by more than any stated margin, and it's otherwise too close to tell if one is within that margin. Signs are counted likewise. A percentage is null where the mean size is within the margin. Agreement between methods doesn't show that they're right.", "quantities": [{"quantity": "Cl 2p3/2 binding energy from the clean face's vacuum level, in eV", "methods_and_checks": ["Plane-wave PAW DFT in VASP 6.6.1, as the difference of total energies with and without a core hole, corrected on a surface for the hole's periodic images. Each functional takes the same structure, which r²SCAN+rVV10 in our DFT code relaxed, mostly from a learned potential's proposal. Each element's binding energies are tied to one measured line, so the functionals' agreement on their size shows little, and it's their changes between members that test them. The runs have a frozen core, and on our test molecules r²SCAN's 2p shifts of Al, Si, P and S were on average 6 to 7% larger than all-electron PySCF's, by up to 0.6 eV, and some metals' were off by as large a share or more. A small shift whose initial- and final-state parts nearly cancel can be off by a larger one. A member with unlike atoms of an element gives the sort that its note names. Unless the quantity names an element, that atom can be of another element from one member to the next, as the one that binds comes first. Outside metals each face has its own zero, its vacuum level, so a change of binding energy between faces includes that of their potentials, and spectra wouldn't show it as it stands. Members can differ in their site and coverage, and their own records have the known errors."], "members": [{"member": "Si(100)-(2×1), with one Cl on each dimer atom", "note": "2p3/2 of Cl, bonded to Si of the surface; the mean of 1 at 204.41 and 1 at 204.94 in r²SCAN", "r²SCAN": 204.67, "HSE06": 204.69, "PBEsol": 204.6}, {"member": "Si₀.₅Ge₀.₅(100)-(2×1), with one Cl on each dimer atom", "note": "2p3/2 of Cl, bonded to Si of the surface; the mean of 1 at 204.75 and 1 at 204.71 in r²SCAN", "r²SCAN": 204.73, "HSE06": 204.74, "PBEsol": 204.65}], "agreement": {"margin": 0.1, "all methods": {"on_each_member's_sign": {"agree": 2, "disagree": 0}, "on_each_pair's_order": {"agree": 0, "disagree": 0, "too_close_to_tell": 1}}, "HSE06 against r²SCAN": {"on_each_member's_sign": {"agree": 2, "disagree": 0}, "on_each_pair's_order": {"agree": 0, "disagree": 0, "too_close_to_tell": 1}, "mean_difference": 0.015, "mean_absolute_difference_as_percent_of_the_mean_size": 0.0, "mean_absolute_difference_in_changes_between_members_as_percent_of_their_mean_size": null}, "PBEsol against r²SCAN": {"on_each_member's_sign": {"agree": 2, "disagree": 0}, "on_each_pair's_order": {"agree": 0, "disagree": 0, "too_close_to_tell": 1}, "mean_difference": -0.075, "mean_absolute_difference_as_percent_of_the_mean_size": 0.0, "mean_absolute_difference_in_changes_between_members_as_percent_of_their_mean_size": null}}}, {"quantity": "shift from free Cl2's Cl bonded to Cl, in eV", "methods_and_checks": ["Plane-wave PAW DFT in VASP 6.6.1, as the difference of total energies with and without a core hole, corrected on a surface for the hole's periodic images. Each functional takes the same structure, which r²SCAN+rVV10 in our DFT code relaxed, mostly from a learned potential's proposal. Each element's binding energies are tied to one measured line, so the functionals' agreement on their size shows little, and it's their changes between members that test them. The runs have a frozen core, and on our test molecules r²SCAN's 2p shifts of Al, Si, P and S were on average 6 to 7% larger than all-electron PySCF's, by up to 0.6 eV, and some metals' were off by as large a share or more. A small shift whose initial- and final-state parts nearly cancel can be off by a larger one. A member with unlike atoms of an element gives the sort that its note names. Unless the quantity names an element, that atom can be of another element from one member to the next, as the one that binds comes first. Outside metals each face has its own zero, its vacuum level, so a change of binding energy between faces includes that of their potentials, and spectra wouldn't show it as it stands. Members can differ in their site and coverage, and their own records have the known errors."], "members": [{"member": "Si(100)-(2×1), with one Cl on each dimer atom", "note": "2p3/2 of Cl, bonded to Si of the surface; the mean of 1 at -3.51 and 1 at -2.98 in r²SCAN; counted from free Cl2's Cl bonded to Cl", "r²SCAN": -3.25, "HSE06": -3.2, "PBEsol": -3.31}, {"member": "Si₀.₅Ge₀.₅(100)-(2×1), with one Cl on each dimer atom", "note": "2p3/2 of Cl, bonded to Si of the surface; the mean of 1 at -3.17 and 1 at -3.21 in r²SCAN; counted from free Cl2's Cl bonded to Cl", "r²SCAN": -3.19, "HSE06": -3.15, "PBEsol": -3.26}], "agreement": {"margin": 0.1, "all methods": {"on_each_member's_sign": {"agree": 2, "disagree": 0}, "on_each_pair's_order": {"agree": 0, "disagree": 0, "too_close_to_tell": 1}}, "HSE06 against r²SCAN": {"on_each_member's_sign": {"agree": 2, "disagree": 0}, "on_each_pair's_order": {"agree": 0, "disagree": 0, "too_close_to_tell": 1}, "mean_difference": 0.045, "mean_absolute_difference_as_percent_of_the_mean_size": 1.4, "mean_absolute_difference_in_changes_between_members_as_percent_of_their_mean_size": null}, "PBEsol against r²SCAN": {"on_each_member's_sign": {"agree": 2, "disagree": 0}, "on_each_pair's_order": {"agree": 0, "disagree": 0, "too_close_to_tell": 1}, "mean_difference": -0.065, "mean_absolute_difference_as_percent_of_the_mean_size": 2.0, "mean_absolute_difference_in_changes_between_members_as_percent_of_their_mean_size": null}}}, {"quantity": "shift from the substrate's own line, of a surface atom that the species has changed, in eV", "methods_and_checks": ["Plane-wave PAW DFT in VASP 6.6.1, as the difference of total energies with and without a core hole, corrected on a surface for the hole's periodic images. Each functional takes the same structure, which r²SCAN+rVV10 in our DFT code relaxed, mostly from a learned potential's proposal. Each element's binding energies are tied to one measured line, so the functionals' agreement on their size shows little, and it's their changes between members that test them. The runs have a frozen core, and on our test molecules r²SCAN's 2p shifts of Al, Si, P and S were on average 6 to 7% larger than all-electron PySCF's, by up to 0.6 eV, and some metals' were off by as large a share or more. A small shift whose initial- and final-state parts nearly cancel can be off by a larger one. A member with unlike atoms of an element gives the sort that its note names. Unless the quantity names an element, that atom can be of another element from one member to the next, as the one that binds comes first. Outside metals each face has its own zero, its vacuum level, so a change of binding energy between faces includes that of their potentials, and spectra wouldn't show it as it stands. Members can differ in their site and coverage, and their own records have the known errors."], "members": [{"member": "Si(100)-(2×1), with one Cl on each dimer atom", "note": "2p3/2 of surface Si bonded to Cl and 2 Si, and to Cl of the species; the mean of 1 at 1.72 and 1 at 2.04 in r²SCAN", "r²SCAN": 1.88, "HSE06": 1.92, "PBEsol": 1.69}, {"member": "Si₀.₅Ge₀.₅(100)-(2×1), with one Cl on each dimer atom", "note": "2p3/2 of surface Si bonded to Cl and 2 Ge, and to Cl of the species", "r²SCAN": 1.53, "HSE06": 1.54, "PBEsol": 1.37}], "agreement": {"margin": 0.1, "all methods": {"on_each_member's_sign": {"agree": 2, "disagree": 0}, "on_each_pair's_order": {"agree": 1, "disagree": 0}}, "HSE06 against r²SCAN": {"on_each_member's_sign": {"agree": 2, "disagree": 0}, "on_each_pair's_order": {"agree": 1, "disagree": 0}, "mean_difference": 0.025, "mean_absolute_difference_as_percent_of_the_mean_size": 1.5, "mean_absolute_difference_in_changes_between_members_as_percent_of_their_mean_size": 8.6}, "PBEsol against r²SCAN": {"on_each_member's_sign": {"agree": 2, "disagree": 0}, "on_each_pair's_order": {"agree": 1, "disagree": 0}, "mean_difference": -0.175, "mean_absolute_difference_as_percent_of_the_mean_size": 10.3, "mean_absolute_difference_in_changes_between_members_as_percent_of_their_mean_size": 8.6}}}]}